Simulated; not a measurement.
{"formula": "SmCo12B6", "space_group": "R-3m", "property": "relaxed structure and formation energy", "method": {"name": "r²SCAN", "program": "our DFT code", "known_error": "On magnetic metals in our tests, it missed measured formation enthalpies by 0.08 eV per atom and volumes by 2% on average. Its competing phases and elements may have used one too. Put on one zero, their energies agreed within 0.13 meV per atom in nine of ten, but about one magnetic run in fifty ended in another state."}, "notes": ["A learned potential took the relaxation's first steps, and DFT finished it. No distortion of lower symmetry was looked for, except any that an order of spins or orbitals brings, so the crystal may be unstable against one.", "The hull is built from a list of measured and predicted phases of these elements, in the same method. Most of those were relaxed by a learned potential and then loosely by DFT, which in a few left the potential's cell as it was.", "The states at the Fermi level are averaged over about 0.1 eV.", "A label such as Co1 counts that element's sites, in the structure's order.", "Our list of phases has no other structure of this formula, so none was compared.", "Sm is calculated as trivalent, with its 4f electrons held in the core, so their moment and levels are left out. Its PAW file is pslibrary's, regenerated with an added f projector that was set by agreement with VASP.", "Holding 4f in the core leaves false steps in formation energy from one lanthanide to the next. The energy above the hull mostly cancels these steps. r²SCAN puts the magnetic metals Cr, Fe and Co too low in energy beside many of their compounds, so one that has been made can seem unstable, most of all where that element is among its competing phases. In our tests, the formation energies of CoSb, Co₂P, Zr₂Co, HfCo₂, FeGe, FeSi and Cr₃Si lay about 0.1 to 0.2 eV per atom above measured ones, but those of Pt's alloys with Cr or Fe (CrPt₃, FePt, FePt₃ and Fe₃Pt) lay about as far below. A frozen 4f shell overstates the lanthanides' contraction.", "r²SCAN can give a metal moments that are too large, or that the real one lacks, and can choose the wrong order."], "values": {"formation_energy_eV_per_atom": -0.25, "energy_above_hull_meV_per_atom": 8, "band_gap_eV": 0.0, "states_at_fermi_level_per_eV_per_atom": 0.56, "unenhanced_sommerfeld_coefficient_mJ_per_K2_per_mol_of_atoms": 1.32, "density_g_per_cm3": 8.2, "volume_Å3_per_atom": 9.83, "magnetic_order_without_4f_moments": "ferromagnetic", "kind_of_order_is_decided_in_this_method": true, "net_moment_without_4f_moments_μB_per_formula_unit": 9.58, "dimensions_of_bonding": 3, "is_polar": false, "nearest_neighbours_Å": {"Co–B": 2.02, "Sm–B": 3.02}, "neighbours": {"Sm": "6 B at 3.02 Å and 18 Co (6 at 3.09 and 12 at 3.22 Å) [6 more B at 3.69 Å]", "Co1": "4 B at 2.02 Å, 7 Co at 2.46 to 2.52 Å and 2 Sm at 3.22 Å", "Co2": "3 B (1 at 2.09 and 2 at 2.10 Å), 9 Co at 2.44 to 2.56 Å and 1 Sm at 3.09 Å [1 more B at 2.83 Å]", "B": "7 Co (4 at 2.02, 1 at 2.09 and 2 at 2.10 Å) and 1 Sm at 3.02 Å [BCo₇Sm square antiprism]"}, "lowest_mixture_of_other_formulas": [{"formula": "SmCo4B4", "space_group": "P4_2/n", "share_of_atoms": 0.474, "formation_energy_eV_per_atom": -0.418, "structure_is_from": "the Materials Project"}, {"formula": "Co", "share_of_atoms": 0.316}, {"formula": "CoB", "space_group": "Pnma", "share_of_atoms": 0.21, "formation_energy_eV_per_atom": -0.287, "structure_is_from": "the Materials Project"}], "energy_above_that_mixture_meV_per_atom": 8}, "structure": {"cell": {"a": 9.365, "c": 7.376}, "sites": [["Sm", "3a", 0, 0, 0], ["Co", "18g", 0.3669, 0, 0.5], ["Co", "18h", 0.0911, 0.9089, 0.3684], ["B", "18h", 0.1485, 0.8515, 0.6215]], "relaxed_in": "r²SCAN", "before_relaxation": {"source": "a calculated one from the Materials Project", "space_group": "R-3m", "cell": {"a": 9.413, "c": 7.433}, "sites": [["Sm", "3a", 0, 0, 0], ["Co", "18g", 0.3673, 0, 0.5], ["Co", "18h", 0.0904, 0.9096, 0.3671], ["B", "18h", 0.1475, 0.8525, 0.6199]]}}, "measured": ["The measured magnetic order is ferromagnetic (quoted by Vallet-Simond et al., Journal of Applied Physics, 2024). The calculation holds the 4f electrons of Sm in the core, and so leaves out their moments.", "A real order can be non-collinear, or repeat over a longer distance than any of the few arrangements that are calculated."], "notes_on_the_results": {"notes": ["The formation energy is relative to rhombohedral Sm, ferromagnetic fcc Co (lower in r²SCAN than its usual form) and α-rhombohedral B.", "The relaxed crystal is itself among the listed phases, one from the Materials Project, and the Materials Project or the COD lists a sample in its space group."]}, "run_times": {"relaxation_and_ground_state": ["The learned potential PET-OMat, first guess at the structure, which DFT may not use (19 atoms): 8 s on 4 vCPUs (AMD EPYC).", "Our DFT code, r²SCAN single point, 2 runs (19 atoms): 18 s (275 k-points, light settings) and 25 s (4×4×4 k-mesh, spin-polarised) on 4 vCPUs (AMD EPYC).", "Our DFT code, r²SCAN single point, 11 runs (spin-polarised): from 13 s (19 atoms, 275 k-points, light settings) to 8.4 min (76 atoms, 256 k-points) on 16 vCPUs (AMD EPYC), summing to 14 min.", "Our DFT code, r²SCAN relaxation, 4 runs (spin-polarised): from 24 s (19 atoms, 208 k-points, 5 steps) to 6.2 min (76 atoms, 60 k-points, 7 steps) on 16 vCPUs (AMD EPYC), summing to 8.7 min.", "Our DFT code, r²SCAN single point, 4 runs (spin-polarised, light settings): from 2.0 min to 7.8 min (both of those: 19 atoms, 275 k-points) on 16 vCPUs (AMD EPYC), summing to 15 min.", "Our DFT code, r²SCAN single point, 3 runs (spin-polarised, light settings): from 4.5 min (19 atoms, 275 k-points) to 51 min (76 atoms, 128 k-points) on 32 vCPUs, summing to 66 min.", "Our DFT code, r²SCAN single point, with its SCF unconverged (76 atoms, 128 k-points, spin-polarised, light settings): 17 min on 16 vCPUs (AMD EPYC).", "Our DFT code, r²SCAN relaxation, with its SCF unconverged (38 atoms, 120 k-points, spin-polarised): 7.9 min on 16 vCPUs (AMD EPYC).", "Our DFT code, r²SCAN relaxation (38 atoms, 120 k-points, spin-polarised, 10 steps): 73 min on 32 vCPUs (AMD EPYC).", "Our DFT code, r²SCAN single point with band energies (19 atoms, 1,024 k-points, bands at 164 k-points, spin-polarised): 54 s on 16 vCPUs (AMD EPYC).", "Together these used 91 vCPU-hours."]}}